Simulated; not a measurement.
{"formula": "Cd2SnSiP4", "space_group": "I-4", "property": "point defect", "of": {"defect": "Li on Cd's site", "site": ["Cd", "2c", 0, 0.5, 0.25]}, "method": {"name": "r²SCAN supercell at one k-point, searched from several starting structures in PBEsol, corrected for its size, and set against HSE06's band edges", "program": "VASP 6.6.1, with our DFT code for the band edges and the permittivity, and pydefect 0.10.1 for the correction", "known_error": "Twenty-four acceptors' levels were 0.26 eV from measured ones on average, and mostly too deep; formation energies were 0.5 eV off for Schottky and Frenkel pairs, nearly all in halides, and a like calculation of neutral oxygen vacancies was 0.8 eV off."}, "notes": ["Charges from +1 to −1 were calculated, in a supercell of 48 atoms whose images lie 10.7 Å apart. There, at one mean-value k-point, away from Γ, VASP relaxed eleven defect structures with PBEsol, and then, with r²SCAN, the best at each charge that the defect held. A relaxation stops, often at its first step in the second functional, once it is predicted to gain under 4 meV more in the first or 8 meV in the second, and that gain is counted. One that runs out of steps may have up to 50 meV left. The size correction (after Kumagai and Oba) uses a static permittivity of 12.7 to 13.0 by axis. Of two sites it is on the one that is lowest at a charge of −1, by 0.09 eV in PBEsol. Its other charges were started only there, and on another site its levels may differ.", "Only the nearest neighbours are listed, so longer bonds may be left out.", "The remaining notes are on the crystal's structure and ground state.", "The gap in r²SCAN is typically 20 to 30% too narrow, by our tests."], "values": {"host_band_gap_eV": 1.95, "stable_charges": [0, -1], "transition_levels": [{"charges": "0/-1", "above_valence_band_eV": 0.03, "below_conduction_band_eV": 1.92, "kind": "shallow acceptor"}], "formation_energy_with_fermi_level_at_valence_band_top_eV": {"+1": 1.69, "0": 1.23, "-1": 1.26}, "formation_energy_with_fermi_level_in_mid_gap_eV": 0.29, "growth_for_these_energies": {"favours_the_defect": "most", "chemical_potentials_from_elements_at_0_K_eV": {"Li": -1.23, "Cd": -0.49}, "in_equilibrium_with": ["elemental Sn", "solid CdSiP₂ from the Materials Project", "solid CdSnP₂ from the Materials Project", "solid Li₂SiP₂ from OQMD", "solid Li₃Si₃P₇ from OQMD"]}}, "structure": {"cell": {"a": 5.81, "c": 11.054}, "sites": [["Cd", "2a", 0, 0, 0], ["Cd", "2c", 0, 0.5, 0.25], ["Sn", "2b", 0, 0, 0.5], ["Si", "2d", 0, 0.5, 0.75], ["P", "8g", 0.2231, 0.2709, 0.6338]], "relaxed_in": "r²SCAN", "starting_structure": "a calculated one, made by putting other elements into a structure from the Materials Project or the Crystallography Open Database and relaxing it with the learned potential PET-OMat"}, "ground_state": {"method": "r²SCAN", "program": "our DFT code", "energy_above_hull_meV_per_atom": 4, "magnetic_order": "none"}, "notes_on_the_results": {"notes": ["Aligned by the mean electrostatic potential, HSE06's valence-band top lies 0.27 eV below r²SCAN's, and its conduction-band bottom 0.11 eV above r²SCAN's, whose gap is 1.57 eV with the supercell's settings. These values leave out spin–orbit coupling, which hardly changes the ground state's gap. Unless it is said below, a deep level stays put while those edges move, so its depth changes by that edge's shift.", "The level (0/−1) is shallow: no deeper state of its hole was found by a search that began in PBEsol, and a hydrogen-like model with a calculated band mass of 0.4 free-electron masses binds it by roughly 0.033 eV. No positive state was found to be stable in the gap (though the crossing (+1/−1) lies only 0.21 eV inside the valence band).", "At a charge of −1, it has 4 P at 2.51 Å, where Cd had 4 P at 2.59 Å.", "At a charge of +1 it or the atoms near it can rearrange, but the best such structure that was found misses being stable by 0.46 eV where it comes nearest: it has 4 P at 2.38 to 2.56 Å, where Cd had 4 P at 2.59 Å, and lies 0.5 Å off the site, and 2 P atoms have moved 0.9 to 1.0 Å off their sites, and two P have formed a bond of 2.32 Å.", "These energies put the crystal 4 meV per atom above its competing phases of other formulas, which is within the functional's error, so it is taken as level with them, which narrows the chemical potentials' range or fixes them.", "With the Fermi level less than 0.69 eV below the conduction-band bottom its energy is below zero, so it would form until it had pushed the Fermi level back."]}, "run_times": {"this_property": ["Our DFT code, r²SCAN single point (8 atoms, 4×4×4 k-mesh): 9 s on 4 vCPUs (AMD EPYC).", "Our DFT code, HSE06 single point with band energies (8 atoms, 4×4×4 k-mesh, bands at 2 k-points): 47 s on 16 vCPUs (AMD EPYC).", "Our DFT code, r²SCAN single point with band energies (8 atoms, 5×5×5 k-mesh, bands at 4 k-points): 9 s on 4 vCPUs (AMD EPYC).", "Our DFT code, r²SCAN DFPT Γ-point phonons, permittivity and Born charges with their ground state (8 atoms, 75 k-points, 7×7×7 k-mesh for the density and further k-points of its own for the field's response): 45 s on 16 vCPUs (AMD EPYC).", "pydefect, finite-size charge corrections, 10 runs: 2 to 3 s each on 4 vCPUs (AMD EPYC), summing to 28 s.", "Its runs, timed or not, include those on the perfect crystal, and any on an element, but not those behind its hull of competing phases."]}}